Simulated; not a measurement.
{"formula": "FeCO3", "space_group": "C2/c", "property": "lattice thermal conductivity", "of": {"temperature_K": 600}, "method": {"name": "the phonons' Boltzmann equation with three-phonon, four-phonon and isotope scattering but none by spins, and wave-like tunnelling between branches, on forces from r²SCAN+U", "program": "The DFT code, phono3py 4.13 and FourPhonon 1.3, with our own scripts for the force constants", "known_error": "In our test of r²SCAN near 300 K on 44 crystals that are bonded in three dimensions, it lay typically 13% above single crystals' measured values and 50% above polycrystals', and one in ten was off by a factor of 2. None of those was a metal or a magnet, or held hydrogen."}, "notes": ["Those differ slightly, which adds to the error of any difference between the runs, and can by itself fail a check.", "The conductivity is a mean over directions, for the perfect lattice as it is at 0 K, whether or not that survives to this temperature.", "The force constants were fitted to the forces in 142 randomly displaced supercells, with Born charges found by perturbation theory with PBEsol+U, on the crystal as relaxed in that, with a U of 3.5 eV on Fe.", "The forces are those of the antiferromagnetic state that was calculated, at 0 K. Heat that the spins carry is left out, and so is their scattering of phonons. That scattering would lower the lattice's part, above all where the spins are disordered. In our test at 300 K, MnF₂, MnO and MnTe, and NiO and Fe₂O₃ with a U, came out at 0.7 to 1.4 times their measured conductivities, but Cr₂O₃ at 3.4 times.", "The strongest bonds set the cubic forces' share, which says little of a loosely held atom.", "The carriers' medians are weighted by the heat that each mode carries, and that of the free path needn't be the product of the other two. These medians follow whichever modes still carry the heat, so more scattering can raise them.", "Branches are counted from the lowest at each wavevector.", "The phonons' mesh has 990 wavevectors, and a listed mode's share of the heat is that of all its equivalent wavevectors together. The modes nearest Γ also stand for the longer waves that the mesh misses, so their shares, and those of the lowest frequencies, depend on the mesh. The four-phonon rates are sampled at random, so the lifetime and share of a mode that is scattered mostly that way can be far off.", "Tunnelling between branches is in the conductivity, and is left out of the shares of the heat and of the medians.", "The grains' walls are taken to scatter every phonon. The values by axis within one grain have the bulk crystal's tunnelling.", "An element's sites are numbered in the order in which the structure lists them.", "The heat capacity and the diffusivity too are the vibrations' alone.", "Wavevectors q are in the reciprocal axes of the conventional cell.", "The remaining notes are on the crystal's structure and ground state.", "In our tests on oxides, the gap in r²SCAN with a U missed measured ones by 0.5 eV on average, and was about as often too wide as too narrow.", "r²SCAN+U can choose the wrong magnetic order, or give one to a crystal that really has none.", "With a U, an order of the d orbitals can distort a crystal far more than it really does."], "structure": {"cell": {"a": 8.058, "b": 4.747, "c": 5.788, "beta": 117.78}, "sites": [["Fe", "4c", 0.25, 0.25, 0], ["C", "4e", 0, 0.2476, 0.25], ["O", "4e", 0, 0.9765, 0.25], ["O", "8f", 0.1376, 0.3827, 0.2484]], "relaxed_in": "r²SCAN+U (U = 2.5 eV on Fe)", "starting_structure": "a measured one from the Crystallography Open Database"}, "values": {"conductivity_W_per_m_K": 3.8, "conductivity_by_axis_W_per_m_K": {"a": 4.1, "b": 3.7, "c": 3.7}, "principal_conductivities_W_per_m_K": [3.5, 3.7, 4.1], "isotopically_pure_conductivity_W_per_m_K": 3.8, "conductivity_in_100_nm_grains_W_per_m_K": 3.4, "conductivity_by_axis_within_one_100_nm_grain_W_per_m_K": {"a": 3.8, "b": 3.4, "c": 3.4}, "frequency_below_which_heat_is_carried_in_100_nm_grains_cm-1": {"50%": 117, "90%": 263}, "percent_of_heat_by_the_lowest_three_branches_in_100_nm_grains": 65, "lattice_thermal_diffusivity_mm2_per_s": 1.1, "isochoric_heat_capacity_MJ_per_m3_K": 3.5, "heat_carriers": {"median_free_path_nm": 5.2, "median_speed_km_per_s": 3.1, "median_lifetime_ps": 1.5, "percent_of_heat_capacity_that_carries_half_the_heat": 2.8}, "frequency_below_which_heat_is_carried_cm-1": {"50%": 110, "90%": 252}, "percent_of_heat_by_frequency_cm-1": {"0 to 50": 18, "50 to 100": 27, "100 to 150": 25, "150 to 200": 13, "200 to 250": 7, "250 to 300": 3, "300 to 350": 2, "350 to 400": 1, "over 400": 4}, "percent_of_heat_by_branch": {"1": 26, "2": 20, "3": 22, "4": 6, "5": 4, "6": 2, "7 to 30": 19}, "modes_that_carry_the_most_heat": [{"branch": 3, "at": "q = (0, 0, 1/9)", "equivalent_wavevectors": 2, "frequency_cm-1": 43, "speed_km_per_s": 5.9, "lifetime_ps": 18, "percent_of_heat": 2.9}, {"branch": 1, "at": "q = (0, 1/11, 1/9)", "equivalent_wavevectors": 4, "frequency_cm-1": 33, "speed_km_per_s": 3.6, "lifetime_ps": 15, "percent_of_heat": 1.5}, {"branch": 3, "at": "q = (1/5, 0, 0)", "equivalent_wavevectors": 2, "frequency_cm-1": 63, "speed_km_per_s": 6.9, "lifetime_ps": 5.2, "percent_of_heat": 1.3}, {"branch": 3, "at": "q = (0, 1/11, 0)", "equivalent_wavevectors": 2, "frequency_cm-1": 47, "speed_km_per_s": 7.2, "lifetime_ps": 6.2, "percent_of_heat": 1.3}, {"branch": 3, "at": "q = (1/5, 1/11, −1/9)", "equivalent_wavevectors": 4, "frequency_cm-1": 80, "speed_km_per_s": 7.2, "lifetime_ps": 2.5, "percent_of_heat": 1.1}, {"branch": 3, "at": "q = (0, 1/11, 1/9)", "equivalent_wavevectors": 4, "frequency_cm-1": 64, "speed_km_per_s": 6.7, "lifetime_ps": 3.1, "percent_of_heat": 1.1}, {"branch": 3, "at": "q = (1/5, 0, −1/9)", "equivalent_wavevectors": 2, "frequency_cm-1": 69, "speed_km_per_s": 7.6, "lifetime_ps": 3.1, "percent_of_heat": 1.0}, {"branch": 2, "at": "q = (0, 1/11, 1/9)", "equivalent_wavevectors": 4, "frequency_cm-1": 34, "speed_km_per_s": 4.3, "lifetime_ps": 6.6, "percent_of_heat": 0.9}], "heat_capacity_weighted_anharmonic_linewidth_percent_of_frequency": 3.4, "cubic_forces_at_classical_thermal_displacements_percent_of_harmonic": 18, "four_phonon_percent_of_heat_carrying_phonons_scattering": 16, "tunnelling_percent_of_conductivity": 15}, "ground_state": {"method": "r²SCAN+U", "program": "dft", "energy_above_hull_meV_per_atom": 0, "magnetic_order": "antiferromagnetic"}, "notes_on_the_results": {"notes": ["The direction of the lowest principal value lies 12° from the normal to a and b.", "The conductivity would be 23% higher without four-phonon scattering, and 1% higher in the relaxation-time approximation.", "Our own correction for the longest sound waves, which phono3py's mesh samples poorly, gives 7% of the conductivity.", "Tunnelling isn't calculated again for the mean values without four-phonon scattering, with one isotope of each element and in grains, but is held at 0.58 W/(m K).", "By the fitted force constants, the lowest optical mode at Γ is 172 cm⁻¹, moving the atoms mostly along a, with 84% of its kinetic energy on O (55% on O2 and 29% on O1) and 16% on C; and the lowest mode of the waves that double the cell, at q = (0, 0, 1/2), is 98 cm⁻¹, with 45% of its kinetic energy on O (29% on O2 and 16% on O1), 44% on Fe and 11% on C. But a separate calculation by frozen waves gave 131 cm⁻¹ for the lowest optical mode at Γ and 71 cm⁻¹ for the lowest mode of the waves that double the cell. So at least one of the two calculations is off there, and the conductivity may be too.", "A separate calculation of its harmonic spectrum, by frozen waves, found no imaginary mode at its own wavevectors.", "The remaining notes are on the crystal's structure and ground state.", "The crystal's relaxation began in space group R-3c with 10 atoms in the primitive cell, and didn't keep that symmetry."]}, "run_times": {"this_property": ["Drawing of randomly displaced supercells: 2 s on 4 vCPUs (Intel Xeon).", "r²SCAN+U single point, 108 runs (spin-polarised): from 23 s (40 atoms, 12 k-points) to 2.9 min (50 atoms, 12 k-points) on 16 vCPUs (AMD EPYC), summing to 2.0 h.", "r²SCAN+U single point, 22 runs (30 atoms, spin-polarised): from 50 s (9 k-points) to 3.0 min (12 k-points) on 4 vCPUs (AMD EPYC), summing to 31 min.", "r²SCAN+U single point, 14 runs (spin-polarised): from 3.8 min (40 atoms, 9 k-points) to 11 min (50 atoms, 12 k-points) on 16 vCPUs (AMD EPYC), summing to 97 min.", "r²SCAN+U single point, 2 runs (30 atoms, 12 k-points, spin-polarised): 7.3 to 9.0 min each on 4 vCPUs (AMD EPYC).", "PBEsol+U single point, 4 runs (10 atoms, spin-polarised): from 6 s (60 k-points, light settings) to 25 s (100 k-points) on 4 vCPUs (AMD EPYC), summing to 47 s.", "PBEsol+U search for the lowest filling of the orbitals, 2 runs (10 atoms, 3×3×3 k-mesh, spin-polarised, light settings): 6 to 44 s each on 4 vCPUs (AMD EPYC).", "PBEsol+U relaxation, 2 runs (10 atoms, spin-polarised): 15 s (100 k-points, 8 steps) and 20 s (432 k-points, 2 steps) on 16 vCPUs (AMD EPYC).", "PBEsol+U single point with band energies, 3 runs (10 atoms, 432 k-points, spin-polarised): from 9 s (bands at 15 k-points) to 17 s (bands at 341 k-points) on 16 vCPUs (AMD EPYC), summing to 37 s.", "PBEsol+U DFPT permittivity and Born charges with their ground state (10 atoms, 168 k-points, spin-polarised): 1.7 min on 16 vCPUs (AMD EPYC).", "phono3py and FourPhonon, phonon Boltzmann transport with three-phonon scattering and randomly sampled four-phonon processes, after a fit of force constants to given forces (10 atoms, 990 three-phonon q-points): 5.4 min on 16 vCPUs (AMD EPYC).", "Together these used 64 vCPU-hours."]}}